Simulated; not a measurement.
{"formula": "Ca4VF10", "space_group": "C2/m", "property": "relaxed structure and formation energy", "method": {"name": "r²SCAN+U (U = 1 eV on V)", "program": "dft", "known_error": "On oxides and halides with a U in our tests, it missed measured formation enthalpies by 0.03 eV per atom and volumes by 1% on average. Its competing phases and elements may have used any of our builds. Put on one zero, their energies agreed within 0.13 meV per atom in nine of ten, but about one magnetic run in fifty ended in another state."}, "notes": ["A learned potential took the relaxation's first steps, and DFT finished it. No distortion of lower symmetry was looked for, except any that an order of spins or orbitals brings, so the crystal may be unstable against one.", "The hull is built from a list of measured and predicted phases of these elements, in the same method. Most of those were relaxed by a learned potential and then loosely by DFT, which in a few left the potential's cell as it was.", "The energies of the metals with a U, and of O₂, F₂ and Cl₂, each have a shift that is fitted to measured formation enthalpies.", "In our tests on fluorides of Cr and Co, the method favoured the metal's higher valence by about 0.2 eV per metal atom, which bears on the energy above the hull.", "A label such as Ca1 counts that element's sites, in the structure's order.", "The formation energy is relative to fcc Ca, V's fitted energy and F₂'s fitted energy.", "Our list of phases has no other structure of this formula, so none was compared.", "Its gap is called direct or indirect in the zone of the magnetic cell, which is twice as large as the crystal's primitive cell and folds its bands.", "In our tests on five chlorides and bromides, the gap in r²SCAN with a U was up to 1.5 eV too narrow. We have tested no fluoride, whose gap may be several eV too narrow.", "r²SCAN+U can choose the wrong magnetic order, or give one to a crystal that really has none."], "values": {"formation_energy_eV_per_atom": -3.957, "energy_above_hull_meV_per_atom": 50, "band_gap_eV": 2.57, "gap_is_direct": false, "least_direct_gap_eV": 2.73, "density_g_per_cm3": 3.41, "volume_Å3_per_atom": 13.03, "magnetic_order": "antiferromagnetic", "kind_of_order_is_decided_in_this_method": true, "net_moment_μB_per_formula_unit": 0.0, "dimensions_of_bonding": 3, "is_polar": false, "nearest_neighbours_Å": {"V–F": 2.14, "Ca–F": 2.29}, "neighbours": {"Ca1 and Ca2": "8 F at 2.29 to 2.41 Å [CaF₈ cube]", "V": "8 F (2 at 2.14, 4 at 2.22 and 2 at 2.49 Å) [VF₈ cube]", "F1": "1 V at 2.14 Å and 3 Ca (2 at 2.34 and 1 at 2.40 Å)", "F2, F3 and F5": "4 Ca at 2.33 to 2.41 Å", "F4": "3 V (2 at 2.22 and 1 at 2.49 Å) and 1 Ca at 2.29 Å"}, "shortest_distances_of_other_pairs_Å": {"Ca–V": 3.62, "Ca–Ca": 3.72, "V–V": 3.72}, "lowest_mixture_of_other_formulas": [{"formula": "CaF2", "space_group": "Fm-3m", "share_of_atoms": 0.8, "formation_energy_eV_per_atom": -4.259, "structure_is_from": "the Materials Project"}, {"formula": "VF2", "space_group": "P4_2/mnm", "share_of_atoms": 0.2, "formation_energy_eV_per_atom": -2.998, "structure_is_from": "the Materials Project"}], "energy_above_that_mixture_meV_per_atom": 50}, "structure": {"cell": {"a": 6.841, "b": 3.722, "c": 15.459, "beta": 96.68}, "sites": [["Ca", "4i", 0.1969, 0, 0.6026], ["Ca", "4i", 0.409, 0, 0.1918], ["V", "2a", 0, 0, 0], ["F", "4i", 0.0643, 0, 0.1391], ["F", "4i", 0.1487, 0, 0.4491], ["F", "4i", 0.2453, 0, 0.7565], ["F", "4i", 0.3619, 0, 0.0425], ["F", "4i", 0.4575, 0, 0.3458]], "relaxed_in": "r²SCAN+U (U = 1 eV on V)", "before_relaxation": {"source": "a calculated one from the Alexandria database", "space_group": "R-3m", "cell": {"a": 3.883, "c": 46.632}, "sites": [["Ca", "6c", 0, 0, 0.2009], ["Ca", "6c", 0, 0, 0.3971], ["V", "3a", 0, 0, 0], ["F", "6c", 0, 0, 0.0465], ["F", "6c", 0, 0, 0.1496], ["F", "6c", 0, 0, 0.2523], ["F", "6c", 0, 0, 0.347], ["F", "6c", 0, 0, 0.4486]]}}, "notes_on_the_results": {"notes": ["The crystal's relaxation began in space group R-3m with 15 atoms in the primitive cell, and didn't keep that symmetry.", "Through its 8 F, Ca1 shares edges with 12 Ca. Through its 8 F, Ca2 shares edges with 9 Ca and 3 V. Through its 8 F, V shares edges with 6 Ca and 6 V.", "Occupations of the d shells' natural orbitals, out of 1 for each spin, with U = 1 eV on V: V, majority 1.00 × 2, 0.99, 0.09, 0.08 and minority 0.08, 0.07, 0.04, 0.03, 0.02."]}, "run_times": {"relaxation_and_ground_state": ["The learned potential PET-OMat, first guess at the structure, which DFT may not use (15 atoms): 8 s on 4 vCPUs (AMD EPYC).", "r²SCAN+U single point (15 atoms, 64 k-points, spin-polarised): 18 s on 4 vCPUs (AMD EPYC).", "r²SCAN+U search for the lowest filling of the orbitals (15 atoms, 16 k-points, spin-polarised, light settings): 2.7 min on 4 vCPUs (AMD EPYC).", "r²SCAN+U single point, 11 runs: from 7 s (15 atoms, 36 k-points, light settings) to 27 s (15 atoms, 64 k-points, spin-polarised) on 4 vCPUs (AMD EPYC), summing to 3.1 min.", "r²SCAN+U single point, 7 runs (spin-polarised): from 9 s (30 atoms, 27 k-points, light settings) to 21 s (30 atoms, 100 k-points) on 16 vCPUs (AMD EPYC), summing to 93 s.", "r²SCAN+U relaxation, 2 runs (15 atoms, spin-polarised): 11 s (48 k-points, 5 steps) and 18 s (64 k-points, 7 steps) on 16 vCPUs (AMD EPYC).", "r²SCAN+U single point with band energies, 2 runs (30 atoms, 100 k-points, spin-polarised): 30 s (bands at 23 k-points) and 48 s (bands at 61 k-points) on 16 vCPUs (AMD EPYC).", "Together these used 78 vCPU-minutes."]}}